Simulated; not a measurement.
{"formula": "Cs3PaSn2S6", "space_group": "C2/m", "property": "effective masses", "method": {"name": "r²SCAN+rVV10 without spin–orbit coupling or phonons, as the bare bands' conductivity masses, averaged over each edge's carriers at 300 K", "program": "The DFT code and BoltzTraP2 26.3.1"}, "notes": ["A carrier's mass is the harmonic mean over directions.", "The distance to the next band is the least at one k-point, among the states within 0.1 eV of the edge.", "A density-of-states mass gives the effective density of states at 300 K, and can lie under the conductivity mass where a band isn't parabolic.", "In reality an actinide's 5f bands are much changed by spin–orbit coupling and by correlation, which are left out, so the figures for any edge that is made of them are only a rough guide.", "Coordinates of k are in the reciprocal axes of the conventional cell.", "The remaining notes are on the crystal's structure and ground state.", "Few compounds of Pa have been made, so a missing competing phase is likelier than usual.", "The gap in r²SCAN+rVV10 is typically 20 to 30% too narrow, by our tests.", "With spin–orbit coupling a gap in r²SCAN+rVV10 is usually too narrow, so it needn't be nearer the real one than the gap without."], "caution": "Some of these results are doubtful; see the notes after them.", "values": {"electron_mass_mₑ": 13, "electron_masses_by_direction_mₑ": {"at 8° from the normal to the bc plane": 9.4, "along b": 14, "at 8° from c": 17}, "electron_density_of_states_mass_mₑ": 10, "effective_density_of_conduction_states_at_300_K_per_cm3": 7.9e+20, "conduction_bottom_at": "zone-boundary point k = (0.5, 0.5, 0)", "distance_to_the_next_conduction_band_eV": 0.06, "hole_mass_mₑ": 0.91, "hole_masses_by_direction_mₑ": {"at 2° from a": 0.58, "along b": 0.65, "at 2° from the normal to the ab plane": 28}, "hole_density_of_states_mass_mₑ": 2.1, "effective_density_of_valence_states_at_300_K_per_cm3": 7.8e+19, "valence_top_at": "zone-boundary point k = (0, 0, 0.5)", "distance_to_the_next_valence_band_eV": 0.65}, "structure": {"cell": {"a": 7.319, "b": 12.618, "c": 8.192, "beta": 106.98}, "sites": [["Cs", "2a", 0, 0, 0], ["Cs", "4g", 0, 0.3221, 0], ["Pa", "2d", 0, 0.5, 0.5], ["Sn", "4h", 0, 0.1659, 0.5], ["S", "4i", 0.2568, 0, 0.6882], ["S", "8j", 0.2141, 0.3457, 0.682]], "relaxed_in": "r²SCAN+rVV10", "starting_structure": "a calculated one from the Alexandria database"}, "ground_state": {"method": "r²SCAN+rVV10", "program": "dft", "energy_above_hull_meV_per_atom": 23, "magnetic_order": "none"}, "notes_on_the_results": {"on_the_method": {"known_error": "We have no test on bands as narrow as its electrons', whose masses depend strongly on the functional, and whose real carriers often hop as small polarons."}}, "run_times": {"this_property": ["r²SCAN+rVV10 single point with band energies, 5 runs (12 atoms, 24 k-points): from 9 s (bands at 55 k-points) to 42 s (bands at 264 k-points) on 16 vCPUs (Intel Xeon), summing to 2.2 min.", "r²SCAN+rVV10 single point with band energies (12 atoms, 24 k-points, bands at 1 k-point): 13 s on 4 vCPUs (Intel Xeon).", "BoltzTraP2, band interpolation and Boltzmann transport (12 atoms, 6 bands, 573 irreducible k-points): 5 s on 4 vCPUs (AMD EPYC).", "Together these used 37 vCPU-minutes."]}}